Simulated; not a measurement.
{"formula": "CsNpBr6", "space_group": "P-31c", "property": "relaxed structure and formation energy", "method": {"name": "r²SCAN+U (U = 1 eV on Np)", "program": "dft", "known_error": "On 18 oxides and halides of Np and Pu in our tests, each left out of the fit of its elements' energies, it missed measured formation enthalpies by 0.04 eV per atom on average, but, partly against estimated enthalpies, it put some halides 0.05 to 0.27 too low."}, "notes": ["A learned potential took the relaxation's first steps, and DFT finished it. No distortion of lower symmetry was looked for, except any that an order of spins or orbitals brings, so the crystal may be unstable against one.", "The values with spin–orbit coupling rest on a further run, with no atom moved and the spins started along c. All the others leave it out.", "The hull is built from a list of measured and predicted phases of these elements, in the same method. Most of those were relaxed by a learned potential and then loosely by DFT, which in a few left the potential's cell as it was.", "The energies of the metals with a U, and of O₂, F₂ and Cl₂, each have a shift that is fitted to measured formation enthalpies.", "In our tests on halides, partly against estimated enthalpies, the method favoured trivalent Np too much, by up to 0.25 eV per atom, which bears on the energy above the hull.", "The formation energy is relative to bcc Cs, Np's fitted energy and solid Br₂.", "The moments on neptunium are the spins alone, without the orbital moment, which opposes the spin and is usually as large or larger. The real moments on neptunium, and their order, may be quite different, or they may vanish.", "Neptunium has no stable isotope, so this crystal is radioactive.", "Its gap is called direct or indirect in the zone of the magnetic cell, which is twice as large as the crystal's primitive cell and folds its bands.", "The formation energy isn't corrected for spin–orbit coupling.", "In our tests on NpO₂ and PuO₂, the gap in r²SCAN+U was 0.9 to 1.4 eV too narrow (against the measured gaps in McCleskey et al., J. Appl. Phys. 113, 013515, 2013).", "With spin–orbit coupling a gap in r²SCAN+U is usually too narrow, so it needn't be nearer the real one than the gap without.", "r²SCAN+U can choose the wrong magnetic order, or give one to a crystal that really has none."], "caution": "Some of these results are doubtful; see the notes after them.", "values": {"formation_energy_eV_per_atom": -1.492, "energy_above_hull_meV_per_atom": 84, "band_gap_eV": 1.0, "gap_is_direct": false, "least_direct_gap_eV": 1.07, "density_g_per_cm3": 4.2, "volume_Å3_per_atom": 41.96, "magnetic_order": "antiferromagnetic", "kind_of_order_is_decided_in_this_method": true, "net_moment_μB_per_formula_unit": 0.0, "band_gap_with_spin_orbit_eV": 0.89, "dimensions_of_bonding": 3, "is_polar": false, "nearest_neighbours_Å": {"Np–Br": 2.69, "Cs–Br": 3.76}, "neighbours": {"Cs": "6 Br at 3.76 Å [CsBr₆ octahedron, angles 83 to 96°]", "Np": "6 Br at 2.69 Å [NpBr₆ octahedron]", "Br": "1 Np at 2.69 Å and 1 Cs at 3.76 Å"}, "lowest_mixture_of_other_formulas": [{"formula": "Cs2NpBr6", "space_group": "I4/mmm", "share_of_atoms": 0.562, "formation_energy_eV_per_atom": -1.923, "structure_is_from": "the Materials Project"}, {"formula": "NpBr3", "space_group": "P6_3/m", "share_of_atoms": 0.25, "formation_energy_eV_per_atom": -1.975, "structure_is_by_analogy": true}, {"formula": "Br2", "share_of_atoms": 0.188}], "energy_above_that_mixture_meV_per_atom": 84}, "structure": {"cell": {"a": 7.462, "c": 13.921}, "sites": [["Cs", "2c", "1/3", "2/3", 0.25], ["Np", "2b", 0, 0, 0], ["Br", "12i", 0.0982, 0.3298, 0.6127]], "relaxed_in": "r²SCAN+U (U = 1 eV on Np)", "before_relaxation": {"source": "a calculated one from the Alexandria database", "space_group": "P-31c", "cell": {"a": 7.654, "c": 14.084}, "sites": [["Cs", "2c", "1/3", "2/3", 0.25], ["Np", "2b", 0, 0, 0], ["Br", "12i", 0.0846, 0.3208, 0.61]]}}, "notes_on_the_results": {"notes": ["Another structure of this formula, one from OQMD in space group R-3m, lies 15 meV per atom below the crystal. That structure has a formation energy of −1.507 eV per atom and 39.2 Å³ per atom, and is listed with 8 atoms in its primitive cell. On its own mesh of k-points, that structure's gap is 0.6 eV in r²SCAN+U (a full calculation may find another magnetic order, and a gap that differs by about 1 eV).", "Occupations of the f shells' natural orbitals, out of 1 for each spin, with U = 1 eV on Np: Np, majority 1.00 × 2, 0.45, 0.44, 0.17, 0.10 × 2 and minority 0.14, 0.13 × 2, 0.07 × 2, 0.04, 0.00. These 5f orbitals are found without spin–orbit coupling, which would mix them, so the real states are combinations of them.", "The electrons with a U may settle in several states, and this is the lowest that a search found in this cell.", "Its band edges weren't searched for again with spin–orbit coupling, so its gap with that may be too wide."]}, "run_times": {"relaxation_and_ground_state": ["The learned potential PET-OMat, first guess at the structure, which DFT may not use (16 atoms): 6 s on 4 vCPUs (Intel Xeon).", "r²SCAN+U single point, 6 runs: from 10 s (16 atoms, 48 k-points, light settings) to 57 s (16 atoms, 18 k-points, spin-polarised) on 4 vCPUs (AMD EPYC), summing to 3.7 min.", "r²SCAN+U single point, 7 runs (spin-polarised): from 14 s (16 atoms, 48 k-points, light settings) to 2.4 min (32 atoms, 32 k-points, light settings) on 16 vCPUs, summing to 8.1 min.", "r²SCAN+U search for the lowest filling of the orbitals, 2 runs (spin-polarised, light settings): 51 s (32 atoms, 2 k-points) and 1.8 min (16 atoms, 4 k-points) on 4 vCPUs (AMD EPYC).", "r²SCAN+U relaxation, 5 runs (spin-polarised): from 42 s (16 atoms, 48 k-points, 2 steps) to 6.1 min (32 atoms, 54 k-points, 2 steps) on 16 vCPUs, summing to 11 min.", "r²SCAN+U single point with band energies, 3 runs (32 atoms, spin-polarised): from 1.9 min (6 k-points, bands at 12 k-points) to 3.5 min (54 k-points, bands at 64 k-points) on 16 vCPUs, summing to 8.1 min.", "r²SCAN+U+SOC single point with band energies (32 atoms, 6 k-points, bands at 12 k-points): 4.7 min on 32 vCPUs (AMD EPYC).", "Together these used 10 vCPU-hours."]}}